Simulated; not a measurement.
{"formula": "Zr6IrZn5", "space_group": "Cmmm", "property": "plasma frequency and Fermi velocity", "method": {"name": "r²SCAN", "program": "The DFT code and BoltzTraP2 26.3.1", "known_error": "In our tests on 28 metals, its plasma frequencies missed the measured ones by 13% in the median and were mostly too high, most of all in the magnets Fe and FeSn, at 1.7 and 2.6 times the measured."}, "notes": ["BoltzTraP2 interpolated the bands from 430 irreducible k-points. The sums over the Fermi surface are at 300 K, without spin–orbit coupling. The plasma frequency is Drude's, unscreened. All electrons are taken to have one mean free path λ, which isn't calculated. Correlations that make electrons heavier are left out."], "structure": {"cell": {"a": 4.68, "b": 14.109, "c": 6.625}, "sites": [["Zr", "4k", 0, 0, 0.249], ["Zr", "8n", 0, 0.335, 0.2488], ["Ir", "2b", 0.5, 0, 0], ["Zn", "2c", 0.5, 0, 0.5], ["Zn", "4i", 0, 0.1691, 0], ["Zn", "4j", 0, 0.1699, 0.5]], "relaxed_in": "r²SCAN", "starting_structure": "a calculated one from the Alexandria database"}, "values": {"plasma_frequency_eV": 2.4, "rms_fermi_velocity_1e5_m_per_s": 2.94, "resistivity_times_mean_free_path_1e-16_ohm_m2": 27.2, "lowest_plasma_frequency_eV": 2.14, "highest_plasma_frequency_eV": 2.6, "resistivity_times_mean_free_path_along_best_axis_1e-16_ohm_m2": 24.1, "resistivity_times_mean_free_path_along_worst_axis_1e-16_ohm_m2": 32.8}, "ground_state": {"method": "r²SCAN", "program": "dft", "energy_above_hull_meV_per_atom": 38, "magnetic_order": "none"}, "notes_on_the_results": {"notes": ["The plasma frequency is 2.60 eV along a, 2.43 along c and 2.14 along b, with a root mean square of 2.40. On their own k-mesh, these sums have 0.46 states per eV and atom at the Fermi level.", "The resistivity times λ is 24.1 × 10⁻¹⁶ Ω m² along a, 25.9 along c and 32.8 along b, with a harmonic mean of 27.2."]}, "run_times": {"this_property": ["r²SCAN single point with band energies, 5 runs (12 atoms, 192 k-points): from 11 s (bands at 70 k-points) to 22 s (bands at 320 k-points) on 16 vCPUs (AMD EPYC), summing to 82 s.", "BoltzTraP2, band interpolation and Boltzmann transport, 3 runs (12 atoms, 7 bands): from 3 s (70 irreducible k-points) to 3 s (430 irreducible k-points) on 4 vCPUs (AMD EPYC), summing to 9 s.", "Together these used 22 vCPU-minutes."]}}